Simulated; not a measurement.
{"formula": "NaAuThSe3", "space_group": "Cmcm", "property": "relaxed structure and formation energy", "method": {"name": "r²SCAN+rVV10", "program": "our DFT code"}, "notes": ["The values with spin–orbit coupling rest on a further run, with no atom moved. All the others leave it out. In our tests on ThN and ThTe, the coupling raised the formation energy by 0.01 eV per atom in our DFT code, but by 0.06 and 0.03 in VASP.", "The hull is built from a list of measured and predicted phases of these elements, in the same method. Most of those were relaxed by a learned potential and then loosely by DFT, which in a few left the potential's cell as it was.", "In our tests the cohesive energies of 22 transition metals missed by 0.4 eV per atom on average, and a compound carries its elements' errors in proportion.", "In our tests the cohesive energies of Th to Cm missed by up to 1 eV per atom.", "A label such as Se1 counts that element's sites, in the structure's order.", "The formation energy is relative to bcc Na, fcc Au, fcc Th and trigonal Se.", "Our list of phases has no other structure of this formula, so none was compared.", "Thorium has no stable isotope, so this crystal is radioactive.", "The gap in r²SCAN+rVV10 is typically 20 to 30% too narrow, by our tests."], "values": {"formation_energy_eV_per_atom": -1.348, "energy_above_hull_meV_per_atom": 64, "cohesive_energy_eV_per_atom": 4.58, "band_gap_eV": 1.66, "gap_is_direct": true, "least_direct_gap_eV": 1.66, "density_g_per_cm3": 7.43, "volume_Å3_per_atom": 25.66, "magnetic_order": "none", "formation_energy_with_spin_orbit_eV_per_atom": -1.346, "band_gap_with_spin_orbit_eV": 1.6, "least_direct_gap_with_spin_orbit_eV": 1.6, "dimensions_of_bonding": 3, "is_polar": false, "nearest_neighbours_Å": {"Au–Se": 2.58, "Th–Se": 2.93, "Na–Se": 3.1}, "neighbours": {"Na": "8 Se (2 at 3.10, 4 at 3.22 and 2 at 3.71 Å) and 2 Au at 3.52 Å", "Au": "4 Se (2 at 2.58 and 2 at 2.67 Å) and 4 Th at 3.45 Å [AuSe₄ tetrahedron, angles 103 to 112°]", "Th": "6 Se (4 at 2.93 and 2 at 2.98 Å) and 4 Au at 3.45 Å [ThSe₆ octahedron, angles 85 to 95°]", "Se1": "2 Au at 2.67 Å (103° apart), 2 Th at 2.98 Å and 2 Na at 3.10 Å", "Se2": "1 Au at 2.58 Å, 2 Th at 2.93 Å and 3 Na (2 at 3.22 and 1 at 3.71 Å)"}, "lowest_mixture_of_other_formulas": [{"formula": "Na2ThSe3", "space_group": "C2/m", "share_of_atoms": 0.5, "formation_energy_eV_per_atom": -1.76, "structure_is_from": "Alexandria"}, {"formula": "Th2Se5", "space_group": "Pbcn", "share_of_atoms": 0.292, "formation_energy_eV_per_atom": -1.8, "structure_is_from": "the Materials Project"}, {"formula": "Au", "share_of_atoms": 0.125}, {"formula": "AuSe", "space_group": "C2/m", "share_of_atoms": 0.083, "formation_energy_eV_per_atom": -0.088, "structure_is_from": "the Materials Project"}], "energy_above_that_mixture_meV_per_atom": 64}, "structure": {"cell": {"a": 4.172, "b": 13.614, "c": 10.846}, "sites": [["Na", "4c", 0, 0.2398, 0.25], ["Au", "4c", 0, 0.5312, 0.25], ["Th", "4a", 0, 0, 0], ["Se", "4c", 0, 0.9085, 0.25], ["Se", "8f", 0, 0.3563, 0.5588]], "relaxed_in": "r²SCAN+rVV10", "before_relaxation": {"source": "a calculated one from the Open Quantum Materials Database", "space_group": "Cmcm", "cell": {"a": 4.204, "b": 13.802, "c": 10.912}, "sites": [["Na", "4c", 0, 0.2392, 0.25], ["Au", "4c", 0, 0.5318, 0.25], ["Th", "4a", 0, 0, 0], ["Se", "4c", 0, 0.9096, 0.25], ["Se", "8f", 0, 0.3579, 0.5566]]}}, "notes_on_the_results": {"notes": ["DFT reaches this structure both by itself and after a learned potential has taken the relaxation's first steps. No distortion of lower symmetry was looked for, except any that an order of spins or orbitals brings, so the crystal may be unstable against one.", "Through its 8 Se, Na shares faces with 2 Na, edges with 4 Na, 3 Au and 6 Th, and corners with 4 Au and 4 Th. Through its 4 Se, Au shares edges with 3 Na and 4 Th, and corners with 4 Na and 2 Au (Au–Se–Au 103°). Through its 6 Se, Th shares edges with 6 Na, 4 Au and 2 Th, and corners with 4 Na and 2 Th (Th–Se–Th 131°).", "No moments survive from a start with parallel spins.", "The band gap is direct, at Γ."], "on_the_method": {"known_error": "On compounds with a large volume per atom in our tests, it missed measured formation enthalpies by 0.06 eV per atom and volumes by 1.7% on average. Its competing phases and elements may have used any of our builds. Put on one zero, their energies agreed within 0.13 meV per atom in nine of ten, but about one magnetic run in fifty ended in another state."}}, "run_times": {"relaxation_and_ground_state": ["The learned potential PET-MAD, first guess at the structure, which DFT may not use (12 atoms): 10 s on 4 vCPUs (Intel Xeon).", "Our DFT code, r²SCAN+rVV10 single point, 4 runs (12 atoms): from 13 s (24 k-points) to 42 s (48 k-points, spin-polarised) on 4 vCPUs, summing to 97 s.", "Our DFT code, r²SCAN+rVV10 relaxation (12 atoms, 48 k-points, 8 steps): 23 s on 16 vCPUs (Intel Xeon).", "Our DFT code, r²SCAN+rVV10 relaxation (12 atoms, 24 k-points, 5 steps): 22 s on 4 vCPUs (Intel Xeon).", "Our DFT code, r²SCAN+rVV10 single point with band energies (12 atoms, 48 k-points, bands at 52 k-points): 17 s on 16 vCPUs (Intel Xeon).", "Our DFT code, r²SCAN+rVV10 single point with band energies (12 atoms, 48 k-points, bands at 4 k-points): 17 s on 4 vCPUs (Intel Xeon).", "Our DFT code, r²SCAN+rVV10+SOC single point with band energies (12 atoms, 24 k-points, bands at 7 k-points): 18 s on 16 vCPUs (Intel Xeon).", "Together these used 25 vCPU-minutes."]}}